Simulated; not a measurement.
{"formula": "Ca2Pt2InSn3", "space_group": "Cm", "property": "orbital make-up of the electronic states", "method": {"name": "r²SCAN, with Löwdin's projections of the states", "program": "our DFT code", "known_error": "In our tests on 61 crystals, our DFT code and VASP agreed within 0.05 eV on a centre and 1 point on a share nine times in ten, but another choice of orbitals often changes a share by 10 to 60% of itself, and typically moves a centre by 0.1 eV, or by 0.3 for an early metal's d and 0.7 for a metal's p."}, "notes": ["Our DFT code projects the states on free atoms' orbitals, made orthogonal by Löwdin's method, and our own script averages over energy, so counts and shares are approximate.", "A shell's centre is the mean energy of the middle 80% of its filled states, over all its element's atoms, and its marks are the means around their 10% and 90% points. Its count includes its share of the bonds, so a formally empty shell has one too.", "Energies are from the Fermi level, and states are counted down to −12 eV, or −17 for In 5s, In 5p, Sn 5s and Sn 5p. A shell may have gaps between its marks, so its centre is a mean and needn't be a level. Weight in a distant band can pull a mark far out, and the centre too.", "Densities of states are of both spins, and are converged to about 5%, except beside narrow peaks and in dips. Those at the Fermi level are averaged over about 0.1 eV, so beside a steep edge they take in its tail.", "The rest of the states lies in shells that aren't named, such as most elements' outer s, or in no orbital, as between the atoms. Most metals' empty p shells aren't projected on, so their neighbours' counts and shares take in part of that weight.", "The empty d shell of Ca is projected on for the shares, and not for the counts.", "The d shell of Ca is wide enough to take in part of the neighbours' states, so its weight at the Fermi level can be too high.", "These states are calculated without spin–orbit coupling, which would split In 5p, Pt 5d and Sn 5p."], "values": {"filled_shells": {"Pt 5d": {"electrons_per_atom": 9.1, "centre_eV": -3.74, "lower_mark_eV": -5.2, "upper_mark_eV": -2.2}, "In 5s": {"electrons_per_atom": 1.3, "centre_eV": -5.91, "lower_mark_eV": -8.9, "upper_mark_eV": -1.7}, "In 5p": {"electrons_per_atom": 2.4, "centre_eV": -3.24, "lower_mark_eV": -7.9, "upper_mark_eV": -0.7}, "Sn 5s": {"electrons_per_atom": 1.5, "centre_eV": -7.75, "lower_mark_eV": -10.1, "upper_mark_eV": -2.4}, "Sn 5p": {"electrons_per_atom": 3.0, "centre_eV": -3.36, "lower_mark_eV": -6.9, "upper_mark_eV": -0.8}}, "states_at_the_fermi_level_per_eV_per_atom": 0.33, "mean_states_per_eV_per_atom_in_ranges_from_the_fermi_level": {"−1.5 to 0 eV": 0.38, "−0.3 to 0 eV": 0.33, "0 to 0.3 eV": 0.29, "0 to 1.5 eV": 0.34}, "shares_at_the_fermi_level_percent": {"Sn 5p": 34, "Ca 3d": 20, "Pt 5d": 15, "In 5p": 10, "Sn 5s": 9, "In 5s": 4, "the rest": 9}, "states_at_the_fermi_level_per_eV_per_atom_of_its_element": {"Ca 3d": 0.26, "Pt 5d": 0.19, "In 5s": 0.1, "In 5p": 0.26, "Sn 5s": 0.082, "Sn 5p": 0.29}}, "structure": {"cell": {"a": 10.909, "b": 4.418, "c": 7.559, "beta": 90.59}, "sites": [["Ca", "2a", 0, 0, 0], ["Ca", "2a", 0.14, 0, 0.4993], ["Pt", "2a", 0.278, 0, 0.9963], ["Pt", "2a", 0.8609, 0, 0.506], ["In", "2a", 0.4296, 0, 0.2974], ["Sn", "2a", 0.4295, 0, 0.7024], ["Sn", "2a", 0.7096, 0, 0.7966], ["Sn", "2a", 0.7152, 0, 0.2051]], "relaxed_in": "r²SCAN", "starting_structure": "a calculated one from the Open Quantum Materials Database"}, "ground_state": {"method": "r²SCAN", "program": "our DFT code", "energy_above_hull_meV_per_atom": 1, "magnetic_order": "none"}, "notes_on_the_results": {"notes": ["Within 1.5 eV of the Fermi level the density of states, per eV and atom and averaged over about 0.1 eV, is highest (0.53) at the lower end of that range. Within 1.5 eV of the Fermi level it is lowest (0.28) at +0.25 eV."]}, "run_times": {"this_property": ["Our DFT code, r²SCAN single point with density of states, 2 runs (8 atoms, 405 k-points, 2,304-point k-mesh for the density of states): 62 to 77 s each on 16 vCPUs (AMD EPYC).", "Of these, the runs added for the analysis of the shells (methods run: r²SCAN) used 21 vCPU-minutes.", "Of these, the runs added for the analysis of the Fermi level (methods run: r²SCAN) used 17 vCPU-minutes.", "A calculation may also rest on runs that weren't added for it."]}}